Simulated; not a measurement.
{"formula": "La2Co9Al", "space_group": "Cmmm", "property": "relaxed structure and formation energy", "method": {"name": "r²SCAN", "program": "dft", "known_error": "On magnetic metals in our tests, it missed measured formation enthalpies by 0.08 eV per atom and volumes by 2% on average. Its competing phases and elements may have used any of our builds. Put on one zero, their energies agreed within 0.13 meV per atom in nine of ten, but about one magnetic run in fifty ended in another state."}, "notes": ["A learned potential took the relaxation's first steps, and DFT finished it. No distortion of lower symmetry was looked for, except any that an order of spins or orbitals brings, so the crystal may be unstable against one.", "The hull is built from a list of measured and predicted phases of these elements, in the same method. Most of those were relaxed by a learned potential and then loosely by DFT, which in a few left the potential's cell as it was.", "In our tests the cohesive energies of 22 transition metals missed by 0.4 eV per atom on average, and a compound carries its elements' errors in proportion.", "The states at the Fermi level are averaged over about 0.1 eV.", "A label such as Co1 counts that element's sites, in the structure's order.", "The formation energy is relative to double hcp La, ferromagnetic fcc Co (lower in r²SCAN than its usual form) and fcc Al.", "Our list of phases has no other structure of this formula, so none was compared.", "r²SCAN puts the magnetic metals Cr, Fe and Co too low in energy beside many of their compounds, so one that has been made can seem unstable, most of all where that element is among its competing phases. In our tests, the formation energies of CoSb, Co₂P, Zr₂Co, HfCo₂, FeGe, FeSi and Cr₃Si lay about 0.1 to 0.2 eV per atom above measured ones, but those of Pt's alloys with Cr or Fe (CrPt₃, FePt, FePt₃ and Fe₃Pt) lay about as far below.", "r²SCAN can give a metal moments that are too large, or that the real one lacks, and can choose the wrong order."], "structure": {"cell": {"a": 4.984, "b": 9.17, "c": 7.923}, "sites": [["La", "4k", 0, 0, 0.2354], ["Co", "2b", 0.5, 0, 0], ["Co", "4e", 0.25, 0.25, 0], ["Co", "4f", 0.25, 0.25, 0.5], ["Co", "8n", 0, 0.3058, 0.2482], ["Al", "2c", 0.5, 0, 0.5]], "relaxed_in": "r²SCAN", "before_relaxation": {"source": "a guess, made by putting other elements into another crystal's structure, and relaxing or resizing it with learned potentials", "space_group": "Cmmm", "cell": {"a": 4.979, "b": 9.309, "c": 7.911}, "sites": [["La", "4k", 0, 0, 0.2332], ["Co", "2b", 0.5, 0, 0], ["Co", "4e", 0.25, 0.25, 0], ["Co", "4f", 0.25, 0.25, 0.5], ["Co", "8n", 0, 0.306, 0.2473], ["Al", "2c", 0.5, 0, 0.5]]}}, "values": {"formation_energy_eV_per_atom": -0.03, "energy_above_hull_meV_per_atom": 84, "cohesive_energy_eV_per_atom": 4.53, "band_gap_eV": 0.0, "states_at_fermi_level_per_eV_per_atom": 0.78, "unenhanced_sommerfeld_coefficient_mJ_per_K2_per_mol_of_atoms": 1.84, "density_g_per_cm3": 7.66, "volume_Å3_per_atom": 15.09, "magnetic_order": "ferromagnetic", "kind_of_order_is_decided_in_this_method": true, "net_moment_μB_per_formula_unit": 13.57, "dimensions_of_bonding": 3, "is_polar": false, "nearest_neighbours_Å": {"Co–Co": 2.38, "Co–Al": 2.61, "La–Co": 2.81}, "neighbours": {"La": "16 Co at 2.81 to 3.35 Å, 2 Al at 3.26 Å and 1 La at 3.73 Å", "Co1": "8 Co (4 at 2.61 and 4 at 2.65 Å) and 4 La at 3.11 Å", "Co2": "8 Co (4 at 2.38, 2 at 2.49 and 2 at 2.61 Å) and 4 La at 3.21 Å [icosahedron]", "Co3": "6 Co (4 at 2.41 and 2 at 2.49 Å), 2 Al at 2.61 Å and 4 La at 3.35 Å [icosahedron]", "Co4": "7 Co at 2.38 to 2.69 Å, 1 Al at 2.67 Å and 3 La (1 at 2.81 and 2 at 3.06 Å)", "Al": "8 Co (4 at 2.61 and 4 at 2.67 Å) and 4 La at 3.26 Å"}, "lowest_mixture_of_other_formulas": [{"formula": "LaCo3", "space_group": "R-3m", "share_of_atoms": 0.6, "formation_energy_eV_per_atom": -0.036, "structure_is_from": "Alexandria"}, {"formula": "LaCo13", "space_group": "Fm-3c", "share_of_atoms": 0.233, "formation_energy_eV_per_atom": -0.012, "structure_is_from": "the Materials Project"}, {"formula": "CoAl", "space_group": "Pm-3m", "share_of_atoms": 0.167, "formation_energy_eV_per_atom": -0.537, "structure_is_from": "the Materials Project"}], "energy_above_that_mixture_meV_per_atom": 84}, "notes_on_the_results": {"notes": ["The relaxed crystal is itself among the listed phases, one built by analogy with a form of La₂Ni₉Al."]}, "run_times": {"relaxation_and_ground_state": ["The learned potential PET-OMat, first guess at the structure, which DFT may not use (12 atoms): 10 s on 4 vCPUs (AMD EPYC).", "r²SCAN single point, 2 runs (12 atoms): 21 s (288 k-points, light settings) and 24 s (75 k-points, spin-polarised) on 4 vCPUs (Intel Xeon).", "r²SCAN single point, 24 runs (spin-polarised): from 9 s (12 atoms, 288 k-points, light settings) to 99 s (24 atoms, 160 k-points, light settings) on 16 vCPUs, summing to 18 min.", "r²SCAN relaxation, 3 runs (spin-polarised): from 18 s (12 atoms, 240 k-points, 7 steps) to 2.9 min (24 atoms, 108 k-points, 6 steps) on 16 vCPUs, summing to 5.8 min.", "r²SCAN single point with band energies (12 atoms, 480 k-points, bands at 233 k-points, spin-polarised): 63 s on 16 vCPUs (Intel Xeon).", "Together these used 6.7 vCPU-hours."]}}